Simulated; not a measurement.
{"material": "Fd-3m ScNi₂(100) on Pnma Pd₃B(110)", "family": "joints between two conductors", "design": {"substrate": "Pd3B", "film": "ScNi2", "fit": 1}, "method": "One abrupt interface between two stoichiometric slabs in vacuum, at 0 K, with the film strained to the substrate. Indices are on the axes of each space group's standard setting. Each crystal was relaxed beforehand in r²SCAN+rVV10 in VASP. The learned potential PET-MAD ranked its faces and endings, and with D3 chose the arrangement, and but for magnetic metals and some other magnets set the film's thinning and inner displacements and each slab's far face, which DFT holds as they are. r²SCAN+rVV10 in our DFT code (PAW, 480 eV, dipole correction) relaxed up to 6 Å on each side of the interface, and the same atoms of each slab alone, for up to three pairs of endings. The values are those of the pair with the highest work of separation less the cost of its two cuts, which is the potential's less what the bare slabs gain in DFT.", "check_against_measurements": {"summary": "The works were compared with published values for 30 pairs. The 6 pairs of solid elements, whose values rest on estimated surface energies, were 0.27 J/m² off (root mean square), but the 24 of a metal on a carbide, nitride or boride, mostly measured as liquid drops and then raised by 28% (the median by which the solid metals' calculated surface energies exceed their liquids' measured surface tensions), were 1.3 J/m² too high on average, and their differences hardly beat predicting none (1.15 against 1.26 J/m²). The work functions of 41 faces, nearly all of elements, were 0.31 eV off, and 0.11 eV too low on average. Works between other compounds, and the distance, are unchecked. About a fifth of the library was added after this comparison: most of its magnets, ordered alloys and semimetals, every crystal of over 24 atoms, and those with Pr, Nd or a noble gas.", "properties": {"work of separation": {"bar": "missed, with an error in a change of 1.18 J/m², against a bar of 0.45 and 1.44 for predicting no change", "least_change_taken_as_resolved": "1.45 J/m²"}, "contact potential": {"bar": "missed, with an error in a change of 0.41 eV, against a bar of 0.30 and 0.82 for predicting no change", "least_change_taken_as_resolved": "0.45 eV"}}}, "warnings": ["Nothing tests how far the two crystals would react in time, or whether this interface could be grown. Other faces, endings or oxygen contents can give very different values."], "caution": "Some of these results are doubtful; see the notes after them.", "substrate": {"formula": "Pd3B", "space_group": "Pnma", "lattice_lengths_A": [5.474, 7.608, 4.852], "face": "(110)", "cells_in_the_ending": 1, "outer_planes_before_relaxing": "B, Pd₃ at 0.4 Å, Pd at 0.7 Å, PdB at 1.1 Å", "on_the_relaxed_bare_face": "each element's outermost atom lies at a depth of 0.0 Å for Pd and 0.1 Å for B", "bare_work_function_eV": 4.92}, "film": {"formula": "ScNi2", "space_group": "Fd-3m", "lattice_lengths_A": [6.838, 6.838, 6.838], "face": "(100)", "cells_in_the_ending": 1, "outer_planes_before_relaxing": "Sc, Ni₂ at 0.9 Å, Sc at 1.7 Å, Ni₂ at 2.6 Å", "on_the_relaxed_bare_face": "each element's outermost atom lies at a depth of 0.0 Å for Sc and 0.8 Å for Ni", "note": "The lattice lengths are the unstrained crystal's, and the bare levels the strained film's.", "bare_work_function_eV": 3.29}, "fit": "2 cells of ScNi₂(100) on 1 of Pd₃B(110), with [011] along [001], in 45.5 Å² and 90 atoms; the film is strained by +0.3% and −3.1% in the plane and +1.6% along its normal", "values": {"work_of_separation_J_per_m2": 4.38, "shortest_distance_across_A": 1.98, "contact_potential_eV": -1.63}, "standard_errors": {}, "definitions": {"work_of_separation_J_per_m2": "The energy to part the interface into two relaxed slabs, with the film still strained.", "shortest_distance_across_A": "The shortest distance between an atom of the substrate and one of the film.", "contact_potential_eV": "The film's work function less the substrate's, on the bare faces that join."}, "search": ["the learned potential PET-MAD, with D3's dispersion, relaxed 96 placings of 9 pairs of endings, and has a work of separation of 4.74 J/m² for this one", "Pd₃B ends, before relaxing and in one cell of its face, in B, Pd₃ at 0.4 Å, Pd at 0.7 Å, PdB at 1.1 Å", "ScNi₂ ends, before relaxing and in one cell of its face, in Sc, Ni₂ at 0.9 Å, Sc at 1.7 Å, Ni₂ at 2.6 Å"], "other_endings": ["in the same DFT with Pd₃B ending in PdB, Pd₃ at 0.6 Å, Pd at 0.8 Å, PdB at 1.2 Å and ScNi₂ ending in Ni₂, Sc at 0.9 Å, Ni₂ at 1.7 Å, Sc at 2.6 Å, which ranks 0.14 J/m² behind: contact potential −0.60 eV and work of separation 4.09 J/m², with a bare work function of 4.96 eV for Pd₃B, a bare work function of 4.36 eV for ScNi₂ and Ni–B nearest across (its joined cell's furthest atom, of Pd, moved 0.47 Å)", "in the same DFT with Pd₃B ending in PdB, Pd₃ at 0.6 Å, Pd at 0.8 Å, PdB at 1.2 Å, which ranks 0.35 J/m² behind: contact potential −1.67 eV and work of separation 3.91 J/m², with a bare work function of 4.96 eV for Pd₃B and Ni–B nearest across (its joined cell's furthest atom, of B, moved 0.75 Å)"], "bonding": "shortest distance across 1.98 Å (Ni–B, the film's atom first); contacts within 1.17 times their covalent radii and 0.7 Å of both atoms' shortest: Ni–B 4.4 per nm² at 1.98–2.00 Å, Ni–Pd 15.4 per nm² at 2.45–2.70 Å, Sc–Pd 33.0 per nm² at 2.55–3.12 Å, Sc–B 4.4 per nm² at 2.65–2.94 Å", "structure": {"cell_A": [[4.852, 0.0, 0.0], [0.0, 9.373, 0.0], [0.0, 0.0, 38.4]], "symbols": "Pd Pd B Pd Pd Pd Pd B Pd Pd B Pd Pd Pd Pd B Pd Pd B Pd Pd Pd Pd B Pd Pd B Pd Pd Pd Pd B Pd Pd B Pd Pd Pd Pd B Pd Pd B Pd Pd Pd Pd B Ni Ni Sc Ni Ni Sc Ni Ni Sc Ni Ni Sc Ni Ni Sc Ni Ni Sc Ni Ni Sc Ni Ni Sc Ni Ni Sc Ni Ni Sc Ni Ni Sc Ni Ni Sc Ni Ni Sc Ni Ni Sc", "substrate_atoms": 48, "positions_from_the_learned_potential_A": [[4.12, 5.84, 6.8], [0.99, 3.81, 7.58], [2.23, 2.3, 8.0], [1.74, 6.58, 8.02], [4.15, 8.19, 8.22], [1.72, 0.21, 8.14], [4.17, 1.66, 8.27], [4.68, 6.2, 8.71], [3.34, 4.22, 8.83], [1.52, 2.27, 9.91], [0.35, 0.4, 9.77], [0.8, 4.96, 10.23], [3.32, 6.51, 10.36], [0.92, 7.84, 10.4], [3.24, 0.04, 10.58], [2.78, 4.49, 10.88], [3.98, 2.7, 11.07], [0.85, 0.65, 11.99], [2.12, 8.29, 12.14], [1.66, 3.37, 12.45], [4.01, 4.93, 12.62], [1.58, 6.26, 12.63], [4.09, 7.82, 12.79], [4.54, 2.89, 13.12], [3.27, 1.12, 13.25], [1.58, 8.47, 14.21], [0.31, 6.7, 14.35], [0.79, 1.8, 14.64], [3.32, 3.34, 14.86], [0.87, 4.69, 14.86], [3.17, 6.26, 15.02], [2.84, 1.36, 15.34], [4.01, 8.88, 15.45], [0.84, 6.92, 16.51], [2.05, 5.11, 16.57], [1.68, 0.17, 16.73], [4.1, 1.48, 17.26], [1.7, 3.01, 17.03], [4.08, 4.82, 17.17], [4.74, 8.73, 17.49], [3.2, 7.45, 17.97], [1.7, 5.2, 18.73], [4.82, 3.25, 18.11], [0.64, 7.67, 19.41], [2.24, 0.45, 19.21], [0.82, 2.73, 19.87], [3.23, 2.99, 19.45], [2.85, 7.64, 20.02], [4.52, 6.44, 31.6], [4.52, 8.72, 31.6], [2.09, 7.58, 31.04], [3.3, 0.55, 29.99], [0.88, 0.55, 29.99], [4.52, 7.58, 29.23], [2.09, 8.74, 28.31], [2.09, 6.41, 28.31], [4.52, 0.55, 27.45], [0.88, 7.58, 26.59], [3.3, 7.58, 26.59], [2.1, 0.54, 25.75], [4.51, 6.41, 24.87], [4.54, 8.74, 24.9], [2.08, 7.56, 23.98], [3.34, 0.48, 23.21], [0.88, 0.54, 23.18], [4.5, 7.5, 22.23], [2.1, 8.71, 21.51], [2.05, 6.35, 21.31], [4.48, 0.5, 20.4], [4.52, 1.75, 31.6], [4.52, 4.04, 31.6], [2.09, 2.89, 31.04], [3.3, 5.23, 29.99], [0.88, 5.23, 29.99], [4.52, 2.89, 29.23], [2.09, 4.05, 28.31], [2.09, 1.72, 28.31], [4.52, 5.23, 27.45], [0.88, 2.89, 26.59], [3.3, 2.89, 26.59], [2.09, 5.24, 25.74], [4.52, 1.72, 24.88], [4.5, 4.07, 24.87], [2.08, 2.89, 23.99], [3.28, 5.28, 23.13], [0.86, 5.26, 23.14], [4.48, 2.97, 22.26], [2.09, 4.06, 21.5], [2.22, 1.69, 21.58], [4.22, 5.35, 20.05]], "relaxed_positions_A": [[4.12, 5.84, 6.8], [0.99, 3.81, 7.58], [2.23, 2.3, 8.0], [1.74, 6.58, 8.02], [4.15, 8.19, 8.22], [1.72, 0.21, 8.14], [4.17, 1.66, 8.27], [4.68, 6.2, 8.71], [3.34, 4.22, 8.83], [1.52, 2.27, 9.91], [0.35, 0.4, 9.77], [0.8, 4.96, 10.23], [3.32, 6.51, 10.36], [0.92, 7.84, 10.4], [3.24, 0.04, 10.58], [2.78, 4.49, 10.88], [3.98, 2.7, 11.07], [0.85, 0.65, 11.99], [2.12, 8.29, 12.14], [1.66, 3.37, 12.45], [4.01, 4.93, 12.62], [1.58, 6.26, 12.63], [4.09, 7.82, 12.79], [4.54, 2.89, 13.12], [3.27, 1.12, 13.25], [1.58, 8.47, 14.21], [0.31, 6.7, 14.35], [0.77, 1.79, 14.66], [3.3, 3.33, 14.85], [0.86, 4.68, 14.85], [3.17, 6.26, 15.03], [2.82, 1.34, 15.34], [4.01, 8.87, 15.45], [0.83, 6.9, 16.5], [2.07, 5.1, 16.57], [1.68, 0.14, 16.74], [4.09, 1.48, 17.25], [1.69, 3.02, 17.06], [4.08, 4.79, 17.17], [4.73, 8.74, 17.5], [3.2, 7.44, 17.97], [1.71, 5.2, 18.73], [4.8, 3.21, 18.14], [0.66, 7.65, 19.43], [2.25, 0.44, 19.24], [0.83, 2.75, 19.9], [3.23, 2.98, 19.48], [2.87, 7.64, 20.04], [4.53, 6.44, 31.65], [4.53, 8.72, 31.64], [2.1, 7.58, 31.09], [3.31, 0.55, 30.03], [0.89, 0.55, 30.04], [4.53, 7.58, 29.27], [2.1, 8.74, 28.36], [2.1, 6.41, 28.36], [4.53, 0.55, 27.5], [0.89, 7.58, 26.64], [3.31, 7.58, 26.64], [2.1, 0.54, 25.79], [4.52, 6.41, 24.91], [4.56, 8.75, 24.93], [2.09, 7.57, 24.02], [3.33, 0.48, 23.24], [0.88, 0.54, 23.18], [4.5, 7.49, 22.27], [2.13, 8.69, 21.54], [2.05, 6.34, 21.33], [4.51, 0.49, 20.41], [4.53, 1.75, 31.65], [4.53, 4.04, 31.64], [2.1, 2.89, 31.09], [3.31, 5.23, 30.03], [0.89, 5.23, 30.04], [4.53, 2.89, 29.27], [2.1, 4.05, 28.36], [2.1, 1.73, 28.36], [4.53, 5.23, 27.5], [0.89, 2.89, 26.64], [3.31, 2.89, 26.64], [2.1, 5.24, 25.78], [4.53, 1.72, 24.92], [4.51, 4.07, 24.91], [2.08, 2.88, 24.05], [3.28, 5.28, 23.17], [0.87, 5.26, 23.17], [4.48, 2.97, 22.31], [2.1, 4.04, 21.56], [2.24, 1.69, 21.6], [4.22, 5.35, 20.06]], "largest_force_eV_per_A": 0.016}, "notes_on_the_results": {"warnings": ["The joined cell has rearranged, moving an atom of Pd in Pd₃B by 1.4 Å, and another search could end elsewhere.", "The crystals have begun to react or mix, and the values include that. These atoms have lost at least half of their shortest bonds to their own crystal, and are bonded to the other: 1 Pd of Pd₃B (from B to Sc)."]}, "run_times": ["structure search with the learned potential PET-MAD and D3 (90 atoms): 413 s on 16 vCPUs (AMD EPYC).", "r²SCAN+rVV10 relaxation of a slab in our DFT code, 7 runs (42 to 90 atoms): 57 to 289 s each on 16 vCPUs (Intel Xeon).", "r²SCAN+rVV10 single point of a slab in our DFT code, 7 runs (42 to 90 atoms): 45 to 651 s each on 16 vCPUs (Intel Xeon)."]}